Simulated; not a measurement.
{"material": "amorphous Be₀.₈Ca₀.₂O₁ on 4H-SiC", "family": "amorphous insulators on GaN and silicon carbide", "design": {"channel": "4H-SiC", "host": "Be", "guest": "Ca", "share": 0.2, "nitrogen": 0}, "what": "one periodic stack of amorphous Be₀.₈Ca₀.₂O₁ and 4H-SiC(0001), with two interfaces", "formula": "Be52Ca13C120H24O77Si120", "method": "Quenched from the melt with the learned potential PET-MAD, and partly relaxed in r²SCAN with the channel's inner planes held. The barriers use this stack's line-up, HSE06 edges for the channel, and dielectric-dependent PBE0 edges for the vibrating glass. The channel is two mirrored halves, whose backs are capped with hydrogen and face each other across a gap.", "check_against_measurements": {"summary": "Barriers for holes were compared with 18 photoemission values from three groups, mostly of simple oxides on GaN. A change of insulator within one group's values was 0.63 eV off, against 1.03 eV for predicting no change, but among the metal oxides alone it was hardly better than predicting no change. Barriers for electrons failed the same check (1.6 eV off, no better than no change), and oxynitrides, the interface's own dipole and the other properties are unchecked.", "properties": {"barrier for holes": {"bar": "missed, with an error in a change of 0.63 eV, where 0.5 was allowed and predicting no change gives 1.03", "least_change_taken_as_resolved": "0.65 eV"}}, "failed": {"barrier for electrons": "an error in a change of 1.63 eV, against a bar of 0.50 and 1.60 for predicting no change"}}, "known_limit": "Against 12 measured cases on GaN and SiC, ten of this method's conduction edges were within about 0.8 eV, as often high as low. MgO's was about 3 eV too low, and that of an oxide of Al and Ti 1.5 eV too high. So a change in the barrier for electrons between insulators was no better than predicting none.", "caveats": ["By our own rule, a cell is partly crystallised if its cations' strongest Bragg peak is over half a perfect crystal's. Glassy ones have 0.15 to 0.4 of it, and some lie between.", "The hybrid's gaps of these glasses can miss those of real films by about 2 eV either way. Silica's is 9.9 eV against a measured 8.9 (Afanas'ev and Stesmans, 2000), and MgO's barriers on GaN are 2.3 eV for holes and 0.1 for electrons, against a measured 1.2 and 2.8 (Supardan and colleagues, 2019)."], "quench_ps": 13.8, "partly_crystallised": false, "strongest_bragg_peak_of_the_cations": 0.17, "barriers_ev": {"electrons": 1.266, "holes": 2.726}, "r2scan_gap_at_one_k_point_ev": 2.539, "largest_force_left_ev_angstrom": 0.051, "structure_from_learned_potential": {"lattice_angstrom": [[9.228, 5.328, 0.0], [-9.228, 5.328, 0.0], [0.0, 0.0, 45.103]], "sites_fractional": [["Si", 0.9982, 0.5006, 0.6068], ["Si", 0.1621, 0.839, 0.6085], ["Si", 0.9946, 0.0012, 0.6075], ["Si", 0.1654, 0.3377, 0.6078], ["Si", 0.3381, 0.6707, 0.6085], ["Si", 0.3339, 0.1705, 0.6069], ["Si", 0.502, 0.5031, 0.6058], ["Si", 0.661, 0.8345, 0.6084], ["Si", 0.4958, 0.0001, 0.6069], ["Si", 0.6643, 0.3373, 0.6071], ["Si", 0.8314, 0.6672, 0.6068], ["Si", 0.8376, 0.1714, 0.6074], ["C", 0.1682, 0.6719, 0.5957], ["C", 0.3302, 0.0022, 0.5935], ["C", 0.1642, 0.1682, 0.5947], ["C", 0.3336, 0.5025, 0.5939], ["C", 0.4991, 0.836, 0.5928], ["C", 0.499, 0.3357, 0.5924], ["C", 0.6668, 0.6714, 0.5933], ["C", 0.8291, 0.0006, 0.5942], ["C", 0.6669, 0.1697, 0.5951], ["C", 0.8318, 0.501, 0.593], ["C", 0.9967, 0.8357, 0.5936], ["C", 0.0006, 0.336, 0.5924], ["Si", 0.1674, 0.668, 0.5525], ["Si", 0.3324, 0.9999, 0.5518], ["Si", 0.166, 0.1668, 0.5521], ["Si", 0.3331, 0.5005, 0.5518], ["Si", 0.4997, 0.8334, 0.5516], ["Si", 0.4999, 0.3338, 0.5512], ["Si", 0.6667, 0.6679, 0.5516], ["Si", 0.8321, 0.9996, 0.5519], ["Si", 0.667, 0.1673, 0.5522], ["Si", 0.8327, 0.4997, 0.5515], ["Si", 0.9994, 0.8337, 0.5517], ["Si", 0.0002, 0.3336, 0.5513], ["C", 0.1667, 0.5, 0.5379], ["C", 0.3333, 0.8333, 0.5379], ["C", 0.1667, 1.0, 0.5379], ["C", 0.3333, 0.3333, 0.5379], ["C", 0.5, 0.6667, 0.5379], ["C", 0.5, 0.1667, 0.5379], ["C", 0.6667, 0.5, 0.5379], ["C", 0.8333, 0.8333, 0.5379], ["C", 0.6667, 1.0, 0.5379], ["C", 0.8333, 0.3333, 0.5379], ["C", 0.0, 0.6667, 0.5379], ["C", 0.0, 0.1667, 0.5379], ["Si", 0.1667, 0.5, 0.4959], ["Si", 0.3333, 0.8333, 0.4959], ["Si", 0.1667, 1.0, 0.4959], ["Si", 0.3333, 0.3333, 0.4959], ["Si", 0.5, 0.6667, 0.4959], ["Si", 0.5, 0.1667, 0.4959], ["Si", 0.6667, 0.5, 0.4959], ["Si", 0.8333, 0.8333, 0.4959], ["Si", 0.6667, 1.0, 0.4959], ["Si", 0.8333, 0.3333, 0.4959], ["Si", 0.0, 0.6667, 0.4959], ["Si", 0.0, 0.1667, 0.4959], ["C", 0.1667, 0.6667, 0.482], ["C", 0.3333, 0.0, 0.482], ["C", 0.1667, 0.1667, 0.482], ["C", 0.3333, 0.5, 0.482], ["C", 0.5, 0.8333, 0.482], ["C", 0.5, 0.3333, 0.482], ["C", 0.6667, 0.6667, 0.482], ["C", 0.8333, 0.0, 0.482], ["C", 0.6667, 0.1667, 0.482], ["C", 0.8333, 0.5, 0.482], ["C", 0.0, 0.8333, 0.482], ["C", 0.0, 0.3333, 0.482], ["Si", 0.1667, 0.6667, 0.4401], ["Si", 0.3333, 0.0, 0.4401], ["Si", 0.1667, 0.1667, 0.4401], ["Si", 0.3333, 0.5, 0.4401], ["Si", 0.5, 0.8333, 0.4401], ["Si", 0.5, 0.3333, 0.4401], ["Si", 0.6667, 0.6667, 0.4401], ["Si", 0.8333, 0.0, 0.4401], ["Si", 0.6667, 0.1667, 0.4401], ["Si", 0.8333, 0.5, 0.4401], ["Si", 0.0, 0.8333, 0.4401], ["Si", 0.0, 0.3333, 0.4401], ["C", 1.0, 0.5, 0.4263], ["C", 0.1667, 0.8333, 0.4263], ["C", 0.0, 0.0, 0.4263], ["C", 0.1667, 0.3333, 0.4263], ["C", 0.3333, 0.6667, 0.4263], ["C", 0.3333, 0.1667, 0.4263], ["C", 0.5, 0.5, 0.4263], ["C", 0.6667, 0.8333, 0.4263], ["C", 0.5, 1.0, 0.4263], ["C", 0.6667, 0.3333, 0.4263], ["C", 0.8333, 0.6667, 0.4263], ["C", 0.8333, 0.1667, 0.4263], ["Si", 1.0, 0.5, 0.3843], ["Si", 0.1667, 0.8333, 0.3843], ["Si", 0.0, 0.0, 0.3843], ["Si", 0.1667, 0.3333, 0.3843], ["Si", 0.3333, 0.6667, 0.3843], ["Si", 0.3333, 0.1667, 0.3843], ["Si", 0.5, 0.5, 0.3843], ["Si", 0.6667, 0.8333, 0.3843], ["Si", 0.5, 1.0, 0.3843], ["Si", 0.6667, 0.3333, 0.3843], ["Si", 0.8333, 0.6667, 0.3843], ["Si", 0.8333, 0.1667, 0.3843], ["C", 0.1667, 0.6667, 0.3703], ["C", 0.3333, 0.0, 0.3703], ["C", 0.1667, 0.1667, 0.3703], ["C", 0.3333, 0.5, 0.3703], ["C", 0.5, 0.8333, 0.3703], ["C", 0.5, 0.3333, 0.3703], ["C", 0.6667, 0.6667, 0.3703], ["C", 0.8333, 0.0, 0.3703], ["C", 0.6667, 0.1667, 0.3703], ["C", 0.8333, 0.5, 0.3703], ["C", 0.0, 0.8333, 0.3703], ["C", 0.0, 0.3333, 0.3703], ["H", 0.1667, 0.6667, 0.3466], ["H", 0.3333, 0.0, 0.3466], ["H", 0.1667, 0.1667, 0.3466], ["H", 0.3333, 0.5, 0.3466], ["H", 0.5, 0.8333, 0.3466], ["H", 0.5, 0.3333, 0.3466], ["H", 0.6667, 0.6667, 0.3466], ["H", 0.8333, 0.0, 0.3466], ["H", 0.6667, 0.1667, 0.3466], ["H", 0.8333, 0.5, 0.3466], ["H", 0.0, 0.8333, 0.3466], ["H", 0.0, 0.3333, 0.3466], ["Si", 0.0054, 0.5028, 0.9981], ["Si", 0.1711, 0.837, 0.001], ["Si", 0.0061, 0.0029, 0.0017], ["Si", 0.1725, 0.3409, 0.0006], ["Si", 0.3367, 0.6725, 0.0008], ["Si", 0.3352, 0.1681, 0.9993], ["Si", 0.5008, 0.5081, 0.9993], ["Si", 0.6741, 0.8411, 0.9997], ["Si", 0.5036, 0.0075, 0.9999], ["Si", 0.6704, 0.3383, 0.9991], ["Si", 0.8372, 0.6703, 0.9973], ["Si", 0.8416, 0.1702, 0.9993], ["C", 0.1681, 0.6688, 0.014], ["C", 0.3374, 0.0047, 0.0148], ["C", 0.1723, 0.1727, 0.0138], ["C", 0.3365, 0.5055, 0.015], ["C", 0.5051, 0.8403, 0.013], ["C", 0.5019, 0.3384, 0.0125], ["C", 0.6698, 0.671, 0.0129], ["C", 0.8385, 0.0051, 0.0148], ["C", 0.6732, 0.1711, 0.0129], ["C", 0.8379, 0.5035, 0.0123], ["C", 0.0028, 0.8345, 0.014], ["C", 0.0035, 0.3368, 0.0137], ["Si", 0.1663, 0.6665, 0.0557], ["Si", 0.3341, 0.001, 0.0561], ["Si", 0.168, 0.1679, 0.0558], ["Si", 0.334, 0.5008, 0.0562], ["Si", 0.501, 0.8347, 0.0555], ["Si", 0.5002, 0.3342, 0.0552], ["Si", 0.6673, 0.6673, 0.0552], ["Si", 0.8339, 0.0009, 0.0561], ["Si", 0.6681, 0.1674, 0.0554], ["Si", 0.8344, 0.501, 0.0548], ["Si", 0.9999, 0.8328, 0.0557], ["Si", 0.0002, 0.3339, 0.0557], ["C", 0.1667, 0.5, 0.0697], ["C", 0.3333, 0.8333, 0.0697], ["C", 0.1667, 1.0, 0.0697], ["C", 0.3333, 0.3333, 0.0697], ["C", 0.5, 0.6667, 0.0697], ["C", 0.5, 0.1667, 0.0697], ["C", 0.6667, 0.5, 0.0697], ["C", 0.8333, 0.8333, 0.0697], ["C", 0.6667, 1.0, 0.0697], ["C", 0.8333, 0.3333, 0.0697], ["C", 0.0, 0.6667, 0.0697], ["C", 0.0, 0.1667, 0.0697], ["Si", 0.1667, 0.5, 0.1116], ["Si", 0.3333, 0.8333, 0.1116], ["Si", 0.1667, 1.0, 0.1116], ["Si", 0.3333, 0.3333, 0.1116], ["Si", 0.5, 0.6667, 0.1116], ["Si", 0.5, 0.1667, 0.1116], ["Si", 0.6667, 0.5, 0.1116], ["Si", 0.8333, 0.8333, 0.1116], ["Si", 0.6667, 1.0, 0.1116], ["Si", 0.8333, 0.3333, 0.1116], ["Si", 0.0, 0.6667, 0.1116], ["Si", 0.0, 0.1667, 0.1116], ["C", 0.1667, 0.6667, 0.1256], ["C", 0.3333, 0.0, 0.1256], ["C", 0.1667, 0.1667, 0.1256], ["C", 0.3333, 0.5, 0.1256], ["C", 0.5, 0.8333, 0.1256], ["C", 0.5, 0.3333, 0.1256], ["C", 0.6667, 0.6667, 0.1256], ["C", 0.8333, 0.0, 0.1256], ["C", 0.6667, 0.1667, 0.1256], ["C", 0.8333, 0.5, 0.1256], ["C", 0.0, 0.8333, 0.1256], ["C", 0.0, 0.3333, 0.1256], ["Si", 0.1667, 0.6667, 0.1675], ["Si", 0.3333, 0.0, 0.1675], ["Si", 0.1667, 0.1667, 0.1675], ["Si", 0.3333, 0.5, 0.1675], ["Si", 0.5, 0.8333, 0.1675], ["Si", 0.5, 0.3333, 0.1675], ["Si", 0.6667, 0.6667, 0.1675], ["Si", 0.8333, 0.0, 0.1675], ["Si", 0.6667, 0.1667, 0.1675], ["Si", 0.8333, 0.5, 0.1675], ["Si", 0.0, 0.8333, 0.1675], ["Si", 0.0, 0.3333, 0.1675], ["C", 1.0, 0.5, 0.1813], ["C", 0.1667, 0.8333, 0.1813], ["C", 0.0, 0.0, 0.1813], ["C", 0.1667, 0.3333, 0.1813], ["C", 0.3333, 0.6667, 0.1813], ["C", 0.3333, 0.1667, 0.1813], ["C", 0.5, 0.5, 0.1813], ["C", 0.6667, 0.8333, 0.1813], ["C", 0.5, 1.0, 0.1813], ["C", 0.6667, 0.3333, 0.1813], ["C", 0.8333, 0.6667, 0.1813], ["C", 0.8333, 0.1667, 0.1813], ["Si", 1.0, 0.5, 0.2233], ["Si", 0.1667, 0.8333, 0.2233], ["Si", 0.0, 0.0, 0.2233], ["Si", 0.1667, 0.3333, 0.2233], ["Si", 0.3333, 0.6667, 0.2233], ["Si", 0.3333, 0.1667, 0.2233], ["Si", 0.5, 0.5, 0.2233], ["Si", 0.6667, 0.8333, 0.2233], ["Si", 0.5, 1.0, 0.2233], ["Si", 0.6667, 0.3333, 0.2233], ["Si", 0.8333, 0.6667, 0.2233], ["Si", 0.8333, 0.1667, 0.2233], ["C", 0.1667, 0.6667, 0.2373], ["C", 0.3333, 0.0, 0.2373], ["C", 0.1667, 0.1667, 0.2373], ["C", 0.3333, 0.5, 0.2373], ["C", 0.5, 0.8333, 0.2373], ["C", 0.5, 0.3333, 0.2373], ["C", 0.6667, 0.6667, 0.2373], ["C", 0.8333, 0.0, 0.2373], ["C", 0.6667, 0.1667, 0.2373], ["C", 0.8333, 0.5, 0.2373], ["C", 0.0, 0.8333, 0.2373], ["C", 0.0, 0.3333, 0.2373], ["H", 0.1667, 0.6667, 0.261], ["H", 0.3333, 0.0, 0.261], ["H", 0.1667, 0.1667, 0.261], ["H", 0.3333, 0.5, 0.261], ["H", 0.5, 0.8333, 0.261], ["H", 0.5, 0.3333, 0.261], ["H", 0.6667, 0.6667, 0.261], ["H", 0.8333, 0.0, 0.261], ["H", 0.6667, 0.1667, 0.261], ["H", 0.8333, 0.5, 0.261], ["H", 0.0, 0.8333, 0.261], ["H", 0.0, 0.3333, 0.261], ["Ca", 0.1345, 0.0521, 0.9228], ["Be", 0.9569, 0.2319, 0.7086], ["O", 0.3589, 0.3077, 0.7873], ["O", 0.636, 0.8249, 0.6454], ["Be", 0.8864, 0.1665, 0.9257], ["O", 0.2532, 0.4479, 0.7183], ["Be", 0.5564, 0.5, 0.8688], ["Be", 0.5855, 0.4329, 0.827], ["Be", 0.008, 0.351, 0.6555], ["O", 0.4531, 0.2227, 0.693], ["O", 0.417, 0.5931, 0.7893], ["O", 0.9653, 0.9071, 0.7513], ["O", 0.3506, 0.1809, 0.643], ["O", 0.374, 0.6824, 0.6446], ["Be", 0.3873, 0.9789, 0.793], ["Ca", 0.287, 0.6077, 0.8374], ["Be", 0.0626, 0.4527, 0.7948], ["O", 0.0013, 0.0061, 0.966], ["O", 0.4953, 0.0282, 0.9631], ["Be", 0.7732, 0.6244, 0.7915], ["Ca", 0.9755, 0.6199, 0.6811], ["O", 0.1966, 0.1864, 0.8406], ["O", 0.3155, 0.0509, 0.8125], ["O", 0.9047, 0.2995, 0.7921], ["Be", 0.1438, 0.4117, 0.745], ["Be", 0.327, 0.9942, 0.9522], ["Be", 0.5071, 0.6528, 0.6574], ["Be", 0.3321, 0.5247, 0.9522], ["Be", 0.6053, 0.8107, 0.8578], ["O", 0.9153, 0.733, 0.8074], ["O", 0.9307, 0.1982, 0.8528], ["Be", 0.9217, 0.8608, 0.7179], ["Be", 0.5839, 0.6974, 0.7988], ["O", 0.7515, 0.7673, 0.7165], ["Be", 0.4279, 0.5745, 0.7243], ["Be", 0.4314, 0.6116, 0.8977], ["O", 0.4795, 0.5161, 0.9627], ["O", 0.0141, 0.3723, 0.6898], ["O", 0.3279, 0.1475, 0.9626], ["O", 0.8085, 0.6221, 0.7584], ["Be", 0.8212, 0.4921, 0.8659], ["O", 0.5882, 0.3038, 0.811], ["O", 0.9946, 0.2708, 0.7419], ["Be", 0.4071, 0.8558, 0.8754], ["O", 0.8629, 0.1654, 0.9619], ["O", 0.02, 0.3165, 0.9146], ["Be", 0.5057, 0.8692, 0.8042], ["O", 0.3436, 0.7976, 0.7926], ["O", 0.9908, 0.4816, 0.6424], ["O", 0.5081, 0.0254, 0.8738], ["Be", 0.8978, 0.0697, 0.6627], ["Be", 0.9854, 0.2129, 0.8015], ["Be", 0.8645, 0.9272, 0.774], ["Be", 0.3538, 0.7456, 0.7101], ["O", 0.6565, 0.3247, 0.9631], ["Ca", 0.7185, 0.2092, 0.828], ["Be", 0.5809, 0.1146, 0.7674], ["O", 0.0206, 0.4926, 0.9617], ["Ca", 0.6048, 0.3549, 0.7305], ["Be", 0.0924, 0.2882, 0.846], ["O", 0.9467, 0.0569, 0.795], ["Be", 0.7949, 0.999, 0.8932], ["O", 0.1563, 0.3453, 0.644], ["Be", 0.6851, 0.5113, 0.6569], ["O", 0.7527, 0.8775, 0.8716], ["O", 0.5448, 0.5604, 0.8986], ["O", 0.1999, 0.4069, 0.8673], ["O", 0.2679, 0.2707, 0.901], ["Ca", 0.1989, 0.6978, 0.9295], ["O", 0.8714, 0.1804, 0.6435], ["Be", 0.9807, 0.6522, 0.825], ["O", 0.4363, 0.1139, 0.7647], ["Ca", 0.1887, 0.0502, 0.769], ["O", 0.1393, 0.3501, 0.8118], ["O", 0.074, 0.594, 0.8103], ["O", 0.1243, 0.9272, 0.8594], ["O", 0.8241, 0.6504, 0.6428], ["Be", 0.2895, 0.3141, 0.8667], ["O", 0.7032, 0.8015, 0.7729], ["O", 0.7653, 0.126, 0.9008], ["O", 0.4687, 0.877, 0.6921], ["O", 0.1671, 0.5346, 0.7665], ["Be", 0.1602, 0.5041, 0.7], ["O", 0.9669, 0.6351, 0.8595], ["O", 0.3005, 0.969, 0.9178], ["Be", 0.5883, 0.1805, 0.9475], ["O", 0.4817, 0.9857, 0.6428], ["Be", 0.9673, 0.7597, 0.7668], ["O", 0.5673, 0.0274, 0.7962], ["Be", 0.6635, 0.186, 0.8908], ["O", 0.4995, 0.6069, 0.6908], ["Be", 0.0307, 0.8944, 0.6609], ["Be", 0.1917, 0.3782, 0.9021], ["Be", 0.2807, 0.3178, 0.8161], ["Be", 0.4905, 0.8572, 0.6583], ["Ca", 0.9312, 0.9346, 0.8389], ["Be", 0.4396, 0.2139, 0.7961], ["Be", 0.2287, 0.0542, 0.8399], ["Ca", 0.3173, 0.9706, 0.6825], ["Ca", 0.4706, 0.3503, 0.9302], ["Be", 0.8596, 0.9983, 0.9547], ["O", 0.7023, 0.8675, 0.9638], ["O", 0.5711, 0.801, 0.8244], ["Ca", 0.7176, 0.7217, 0.9304], ["O", 0.4686, 0.7462, 0.8778], ["O", 0.5318, 0.5296, 0.7438], ["O", 0.1926, 0.8501, 0.9651], ["O", 0.685, 0.4952, 0.8567], ["Be", 0.6978, 0.6801, 0.7485], ["O", 0.7954, 0.3351, 0.8736], ["O", 0.7032, 0.52, 0.6909], ["Be", 0.8982, 0.2665, 0.8812], ["O", 0.8914, 0.0127, 0.9197], ["Be", 0.1689, 0.7057, 0.7837], ["O", 0.9799, 0.9944, 0.6449], ["O", 0.2986, 0.5338, 0.9179], ["O", 0.4203, 0.7133, 0.7377], ["O", 0.8339, 0.6697, 0.9618], ["O", 0.885, 0.078, 0.6959], ["Ca", 0.3254, 0.3518, 0.6781], ["Be", 0.0478, 0.3727, 0.9487], ["Be", 0.4984, 0.2447, 0.6608], ["O", 0.5188, 0.5148, 0.6425], ["O", 0.6454, 0.3484, 0.6437], ["Be", 0.4365, 0.0569, 0.9005], ["Ca", 0.6613, 0.925, 0.7219], ["O", 0.1967, 0.6606, 0.699], ["O", 0.2441, 0.7602, 0.873], ["O", 0.5613, 0.1997, 0.9143], ["O", 0.7081, 0.1796, 0.7463], ["Be", 0.3434, 0.6532, 0.7687], ["Be", 0.1162, 0.7811, 0.8659], ["Be", 0.6524, 0.6271, 0.6996], ["O", 0.337, 0.6658, 0.9649], ["Be", 0.8608, 0.2498, 0.7594], ["O", 0.6174, 0.5607, 0.8025], ["O", 0.1398, 0.852, 0.6447], ["O", 0.0276, 0.8659, 0.6937], ["Be", 0.4681, 0.4819, 0.7786], ["O", 0.1813, 0.3659, 0.964], ["O", 0.4303, 0.4159, 0.8456], ["O", 0.1271, 0.8016, 0.7664]]}, "structure_after_r2scan": {"lattice_angstrom": [[9.228, 5.328, 0.0], [-9.228, 5.328, 0.0], [0.0, 0.0, 45.103]], "sites_fractional": [["Si", 0.996, 0.4951, 0.6074], ["Si", 0.1598, 0.8339, 0.6086], ["Si", 0.9936, 0.9965, 0.6077], ["Si", 0.1635, 0.3334, 0.608], ["Si", 0.336, 0.6662, 0.6085], ["Si", 0.3329, 0.1666, 0.6068], ["Si", 0.5005, 0.4991, 0.6058], ["Si", 0.6596, 0.8303, 0.6086], ["Si", 0.4947, 0.996, 0.607], ["Si", 0.6631, 0.3333, 0.6069], ["Si", 0.8304, 0.6633, 0.607], ["Si", 0.8356, 0.1663, 0.6075], ["C", 0.1659, 0.6671, 0.596], ["C", 0.329, 0.998, 0.5937], ["C", 0.1631, 0.1646, 0.5949], ["C", 0.3318, 0.4983, 0.594], ["C", 0.4977, 0.8323, 0.5928], ["C", 0.4979, 0.3323, 0.5924], ["C", 0.6658, 0.6677, 0.5935], ["C", 0.8281, 0.9965, 0.5943], ["C", 0.6655, 0.1658, 0.5952], ["C", 0.831, 0.4977, 0.5932], ["C", 0.9955, 0.832, 0.5936], ["C", 0.9988, 0.3319, 0.5926], ["Si", 0.1671, 0.6672, 0.5527], ["Si", 0.3321, 0.9991, 0.5518], ["Si", 0.1658, 0.1662, 0.5522], ["Si", 0.3328, 0.4997, 0.5519], ["Si", 0.4997, 0.8329, 0.5516], ["Si", 0.4997, 0.3332, 0.5512], ["Si", 0.6668, 0.6675, 0.5517], ["Si", 0.8319, 0.9988, 0.552], ["Si", 0.6668, 0.1667, 0.5522], ["Si", 0.8328, 0.4993, 0.5516], ["Si", 0.9991, 0.8331, 0.5518], ["Si", 0.9998, 0.333, 0.5515], ["C", 0.1667, 0.5, 0.5379], ["C", 0.3333, 0.8333, 0.5379], ["C", 0.1667, 1.0, 0.5379], ["C", 0.3333, 0.3333, 0.5379], ["C", 0.5, 0.6667, 0.5379], ["C", 0.5, 0.1667, 0.5379], ["C", 0.6667, 0.5, 0.5379], ["C", 0.8333, 0.8333, 0.5379], ["C", 0.6667, 1.0, 0.5379], ["C", 0.8333, 0.3333, 0.5379], ["C", 0.0, 0.6667, 0.5379], ["C", 0.0, 0.1667, 0.5379], ["Si", 0.1667, 0.5, 0.4959], ["Si", 0.3333, 0.8333, 0.4959], ["Si", 0.1667, 1.0, 0.4959], ["Si", 0.3333, 0.3333, 0.4959], ["Si", 0.5, 0.6667, 0.4959], ["Si", 0.5, 0.1667, 0.4959], ["Si", 0.6667, 0.5, 0.4959], ["Si", 0.8333, 0.8333, 0.4959], ["Si", 0.6667, 1.0, 0.4959], ["Si", 0.8333, 0.3333, 0.4959], ["Si", 0.0, 0.6667, 0.4959], ["Si", 0.0, 0.1667, 0.4959], ["C", 0.1667, 0.6667, 0.482], ["C", 0.3333, 0.0, 0.482], ["C", 0.1667, 0.1667, 0.482], ["C", 0.3333, 0.5, 0.482], ["C", 0.5, 0.8333, 0.482], ["C", 0.5, 0.3333, 0.482], ["C", 0.6667, 0.6667, 0.482], ["C", 0.8333, 0.0, 0.482], ["C", 0.6667, 0.1667, 0.482], ["C", 0.8333, 0.5, 0.482], ["C", 0.0, 0.8333, 0.482], ["C", 0.0, 0.3333, 0.482], ["Si", 0.1667, 0.6667, 0.4401], ["Si", 0.3333, 0.0, 0.4401], ["Si", 0.1667, 0.1667, 0.4401], ["Si", 0.3333, 0.5, 0.4401], ["Si", 0.5, 0.8333, 0.4401], ["Si", 0.5, 0.3333, 0.4401], ["Si", 0.6667, 0.6667, 0.4401], ["Si", 0.8333, 0.0, 0.4401], ["Si", 0.6667, 0.1667, 0.4401], ["Si", 0.8333, 0.5, 0.4401], ["Si", 0.0, 0.8333, 0.4401], ["Si", 0.0, 0.3333, 0.4401], ["C", 1.0, 0.5, 0.4263], ["C", 0.1667, 0.8333, 0.4263], ["C", 0.0, 0.0, 0.4263], ["C", 0.1667, 0.3333, 0.4263], ["C", 0.3333, 0.6667, 0.4263], ["C", 0.3333, 0.1667, 0.4263], ["C", 0.5, 0.5, 0.4263], ["C", 0.6667, 0.8333, 0.4263], ["C", 0.5, 1.0, 0.4263], ["C", 0.6667, 0.3333, 0.4263], ["C", 0.8333, 0.6667, 0.4263], ["C", 0.8333, 0.1667, 0.4263], ["Si", 1.0, 0.5, 0.3843], ["Si", 0.1667, 0.8333, 0.3843], ["Si", 0.0, 0.0, 0.3843], ["Si", 0.1667, 0.3333, 0.3843], ["Si", 0.3333, 0.6667, 0.3843], ["Si", 0.3333, 0.1667, 0.3843], ["Si", 0.5, 0.5, 0.3843], ["Si", 0.6667, 0.8333, 0.3843], ["Si", 0.5, 1.0, 0.3843], ["Si", 0.6667, 0.3333, 0.3843], ["Si", 0.8333, 0.6667, 0.3843], ["Si", 0.8333, 0.1667, 0.3843], ["C", 0.1667, 0.6667, 0.3703], ["C", 0.3333, 0.0, 0.3703], ["C", 0.1667, 0.1667, 0.3703], ["C", 0.3333, 0.5, 0.3703], ["C", 0.5, 0.8333, 0.3703], ["C", 0.5, 0.3333, 0.3703], ["C", 0.6667, 0.6667, 0.3703], ["C", 0.8333, 0.0, 0.3703], ["C", 0.6667, 0.1667, 0.3703], ["C", 0.8333, 0.5, 0.3703], ["C", 0.0, 0.8333, 0.3703], ["C", 0.0, 0.3333, 0.3703], ["H", 0.1667, 0.6667, 0.3466], ["H", 0.3333, 0.0, 0.3466], ["H", 0.1667, 0.1667, 0.3466], ["H", 0.3333, 0.5, 0.3466], ["H", 0.5, 0.8333, 0.3466], ["H", 0.5, 0.3333, 0.3466], ["H", 0.6667, 0.6667, 0.3466], ["H", 0.8333, 0.0, 0.3466], ["H", 0.6667, 0.1667, 0.3466], ["H", 0.8333, 0.5, 0.3466], ["H", 0.0, 0.8333, 0.3466], ["H", 0.0, 0.3333, 0.3466], ["Si", 0.0033, 0.4987, 0.9984], ["Si", 0.1693, 0.8334, 0.0012], ["Si", 0.0041, 0.9998, 0.0023], ["Si", 0.1711, 0.337, 0.0014], ["Si", 0.3351, 0.6684, 0.0009], ["Si", 0.3329, 0.1637, 0.9996], ["Si", 0.4988, 0.5037, 0.9997], ["Si", 0.672, 0.8377, 0.0002], ["Si", 0.5013, 0.0031, 0.0002], ["Si", 0.668, 0.3346, 0.9991], ["Si", 0.8366, 0.6671, 0.9979], ["Si", 0.8396, 0.1668, 0.9996], ["C", 0.1667, 0.6655, 0.014], ["C", 0.3357, 0.0011, 0.0149], ["C", 0.1708, 0.1693, 0.0141], ["C", 0.3353, 0.5025, 0.0153], ["C", 0.503, 0.8367, 0.0132], ["C", 0.5003, 0.3347, 0.0126], ["C", 0.6686, 0.6679, 0.013], ["C", 0.8368, 0.0022, 0.0151], ["C", 0.6714, 0.168, 0.0128], ["C", 0.8361, 0.4998, 0.0124], ["C", 0.002, 0.832, 0.0143], ["C", 0.0018, 0.3332, 0.0139], ["Si", 0.166, 0.6659, 0.0557], ["Si", 0.3337, 0.0003, 0.0561], ["Si", 0.1679, 0.1674, 0.0559], ["Si", 0.3337, 0.5004, 0.0563], ["Si", 0.5005, 0.834, 0.0555], ["Si", 0.4998, 0.3336, 0.0552], ["Si", 0.667, 0.6667, 0.0552], ["Si", 0.8336, 0.0005, 0.0562], ["Si", 0.6679, 0.1668, 0.0554], ["Si", 0.834, 0.5001, 0.0549], ["Si", 0.9999, 0.8323, 0.0558], ["Si", 0.9998, 0.3331, 0.0558], ["C", 0.1667, 0.5, 0.0697], ["C", 0.3333, 0.8333, 0.0697], ["C", 0.1667, 1.0, 0.0697], ["C", 0.3333, 0.3333, 0.0697], ["C", 0.5, 0.6667, 0.0697], ["C", 0.5, 0.1667, 0.0697], ["C", 0.6667, 0.5, 0.0697], ["C", 0.8333, 0.8333, 0.0697], ["C", 0.6667, 1.0, 0.0697], ["C", 0.8333, 0.3333, 0.0697], ["C", 0.0, 0.6667, 0.0697], ["C", 0.0, 0.1667, 0.0697], ["Si", 0.1667, 0.5, 0.1116], ["Si", 0.3333, 0.8333, 0.1116], ["Si", 0.1667, 1.0, 0.1116], ["Si", 0.3333, 0.3333, 0.1116], ["Si", 0.5, 0.6667, 0.1116], ["Si", 0.5, 0.1667, 0.1116], ["Si", 0.6667, 0.5, 0.1116], ["Si", 0.8333, 0.8333, 0.1116], ["Si", 0.6667, 1.0, 0.1116], ["Si", 0.8333, 0.3333, 0.1116], ["Si", 0.0, 0.6667, 0.1116], ["Si", 0.0, 0.1667, 0.1116], ["C", 0.1667, 0.6667, 0.1256], ["C", 0.3333, 0.0, 0.1256], ["C", 0.1667, 0.1667, 0.1256], ["C", 0.3333, 0.5, 0.1256], ["C", 0.5, 0.8333, 0.1256], ["C", 0.5, 0.3333, 0.1256], ["C", 0.6667, 0.6667, 0.1256], ["C", 0.8333, 0.0, 0.1256], ["C", 0.6667, 0.1667, 0.1256], ["C", 0.8333, 0.5, 0.1256], ["C", 0.0, 0.8333, 0.1256], ["C", 0.0, 0.3333, 0.1256], ["Si", 0.1667, 0.6667, 0.1675], ["Si", 0.3333, 0.0, 0.1675], ["Si", 0.1667, 0.1667, 0.1675], ["Si", 0.3333, 0.5, 0.1675], ["Si", 0.5, 0.8333, 0.1675], ["Si", 0.5, 0.3333, 0.1675], ["Si", 0.6667, 0.6667, 0.1675], ["Si", 0.8333, 0.0, 0.1675], ["Si", 0.6667, 0.1667, 0.1675], ["Si", 0.8333, 0.5, 0.1675], ["Si", 0.0, 0.8333, 0.1675], ["Si", 0.0, 0.3333, 0.1675], ["C", 1.0, 0.5, 0.1813], ["C", 0.1667, 0.8333, 0.1813], ["C", 0.0, 0.0, 0.1813], ["C", 0.1667, 0.3333, 0.1813], ["C", 0.3333, 0.6667, 0.1813], ["C", 0.3333, 0.1667, 0.1813], ["C", 0.5, 0.5, 0.1813], ["C", 0.6667, 0.8333, 0.1813], ["C", 0.5, 1.0, 0.1813], ["C", 0.6667, 0.3333, 0.1813], ["C", 0.8333, 0.6667, 0.1813], ["C", 0.8333, 0.1667, 0.1813], ["Si", 1.0, 0.5, 0.2233], ["Si", 0.1667, 0.8333, 0.2233], ["Si", 0.0, 0.0, 0.2233], ["Si", 0.1667, 0.3333, 0.2233], ["Si", 0.3333, 0.6667, 0.2233], ["Si", 0.3333, 0.1667, 0.2233], ["Si", 0.5, 0.5, 0.2233], ["Si", 0.6667, 0.8333, 0.2233], ["Si", 0.5, 1.0, 0.2233], ["Si", 0.6667, 0.3333, 0.2233], ["Si", 0.8333, 0.6667, 0.2233], ["Si", 0.8333, 0.1667, 0.2233], ["C", 0.1667, 0.6667, 0.2373], ["C", 0.3333, 0.0, 0.2373], ["C", 0.1667, 0.1667, 0.2373], ["C", 0.3333, 0.5, 0.2373], ["C", 0.5, 0.8333, 0.2373], ["C", 0.5, 0.3333, 0.2373], ["C", 0.6667, 0.6667, 0.2373], ["C", 0.8333, 0.0, 0.2373], ["C", 0.6667, 0.1667, 0.2373], ["C", 0.8333, 0.5, 0.2373], ["C", 0.0, 0.8333, 0.2373], ["C", 0.0, 0.3333, 0.2373], ["H", 0.1667, 0.6667, 0.261], ["H", 0.3333, 0.0, 0.261], ["H", 0.1667, 0.1667, 0.261], ["H", 0.3333, 0.5, 0.261], ["H", 0.5, 0.8333, 0.261], ["H", 0.5, 0.3333, 0.261], ["H", 0.6667, 0.6667, 0.261], ["H", 0.8333, 0.0, 0.261], ["H", 0.6667, 0.1667, 0.261], ["H", 0.8333, 0.5, 0.261], ["H", 0.0, 0.8333, 0.261], ["H", 0.0, 0.3333, 0.261], ["Ca", 0.1322, 0.0456, 0.9252], ["Be", 0.9447, 0.2087, 0.7087], ["O", 0.3401, 0.2836, 0.7853], ["O", 0.6342, 0.8194, 0.6457], ["Be", 0.8863, 0.1577, 0.9245], ["O", 0.2435, 0.427, 0.7183], ["Be", 0.5629, 0.4946, 0.8718], ["Be", 0.5644, 0.4122, 0.8298], ["Be", 0.0005, 0.3377, 0.6557], ["O", 0.4517, 0.213, 0.6926], ["O", 0.4045, 0.5691, 0.7895], ["O", 0.9562, 0.88, 0.7535], ["O", 0.3506, 0.1759, 0.643], ["O", 0.3724, 0.676, 0.6445], ["Be", 0.3593, 0.9259, 0.8015], ["Ca", 0.2749, 0.5821, 0.8381], ["Be", 0.0422, 0.4086, 0.7954], ["O", 0.9975, 0.0022, 0.9666], ["O", 0.4918, 0.0212, 0.9633], ["Be", 0.7534, 0.5827, 0.7907], ["Ca", 0.9708, 0.607, 0.6811], ["O", 0.1956, 0.1751, 0.8395], ["O", 0.2934, 0.0219, 0.8086], ["O", 0.8787, 0.2615, 0.7931], ["Be", 0.1313, 0.3836, 0.7449], ["Be", 0.3249, 0.9857, 0.9522], ["Be", 0.5036, 0.6454, 0.6572], ["Be", 0.3277, 0.5146, 0.9525], ["Be", 0.5983, 0.7916, 0.8582], ["O", 0.8989, 0.6879, 0.806], ["O", 0.9203, 0.1781, 0.8481], ["Be", 0.9134, 0.8418, 0.7193], ["Be", 0.5728, 0.6693, 0.7989], ["O", 0.7444, 0.7498, 0.7176], ["Be", 0.418, 0.5569, 0.7241], ["Be", 0.4324, 0.6007, 0.899], ["O", 0.4761, 0.5084, 0.9633], ["O", 0.0015, 0.3512, 0.6904], ["O", 0.3242, 0.1398, 0.9628], ["O", 0.7901, 0.5879, 0.7575], ["Be", 0.8157, 0.4751, 0.8658], ["O", 0.557, 0.2759, 0.8149], ["O", 0.9841, 0.2429, 0.7421], ["Be", 0.4031, 0.841, 0.8754], ["O", 0.862, 0.1617, 0.9617], ["O", 0.0209, 0.3052, 0.916], ["Be", 0.4922, 0.8352, 0.8037], ["O", 0.3205, 0.7606, 0.7971], ["O", 0.9856, 0.471, 0.643], ["O", 0.504, 0.0125, 0.8736], ["Be", 0.8873, 0.0533, 0.6622], ["Be", 0.9389, 0.1667, 0.8104], ["Be", 0.8511, 0.9009, 0.7756], ["Be", 0.3424, 0.7278, 0.7099], ["O", 0.6516, 0.3178, 0.963], ["Ca", 0.6858, 0.1812, 0.8275], ["Be", 0.5625, 0.0827, 0.7665], ["O", 0.0165, 0.4837, 0.962], ["Ca", 0.5989, 0.3439, 0.7302], ["Be", 0.0892, 0.2634, 0.8454], ["O", 0.912, 0.0168, 0.7996], ["Be", 0.7914, 0.9805, 0.8932], ["O", 0.153, 0.3385, 0.6443], ["Be", 0.6842, 0.5063, 0.6564], ["O", 0.7461, 0.8576, 0.8721], ["O", 0.5496, 0.5545, 0.9012], ["O", 0.1844, 0.383, 0.8673], ["O", 0.2642, 0.2576, 0.9011], ["Ca", 0.1915, 0.6834, 0.9312], ["O", 0.8671, 0.1703, 0.6436], ["Be", 0.9686, 0.6156, 0.8249], ["O", 0.4559, 0.1367, 0.7611], ["Ca", 0.197, 0.0024, 0.7612], ["O", 0.1193, 0.3205, 0.8109], ["O", 0.0534, 0.5503, 0.8107], ["O", 0.1134, 0.905, 0.856], ["O", 0.8244, 0.6475, 0.6432], ["Be", 0.2896, 0.3037, 0.8667], ["O", 0.6911, 0.7719, 0.7737], ["O", 0.7673, 0.1132, 0.8982], ["O", 0.4563, 0.8602, 0.692], ["O", 0.1531, 0.5063, 0.7667], ["Be", 0.1481, 0.4819, 0.7003], ["O", 0.9634, 0.6166, 0.8595], ["O", 0.2962, 0.9589, 0.9176], ["Be", 0.587, 0.1726, 0.9478], ["O", 0.4815, 0.9792, 0.643], ["Be", 0.9515, 0.7239, 0.7677], ["O", 0.5313, 0.993, 0.7968], ["Be", 0.6566, 0.1672, 0.8902], ["O", 0.494, 0.5986, 0.691], ["Be", 0.0224, 0.8803, 0.6614], ["Be", 0.1854, 0.3633, 0.9026], ["Be", 0.2352, 0.2703, 0.8098], ["Be", 0.4858, 0.8473, 0.6581], ["Ca", 0.8983, 0.8626, 0.8378], ["Be", 0.4285, 0.1961, 0.7933], ["Be", 0.2117, 0.0347, 0.8369], ["Ca", 0.3204, 0.9669, 0.6794], ["Ca", 0.4689, 0.342, 0.9311], ["Be", 0.856, 0.994, 0.9554], ["O", 0.6994, 0.8645, 0.9643], ["O", 0.5642, 0.7762, 0.8245], ["Ca", 0.7172, 0.7165, 0.9323], ["O", 0.465, 0.7331, 0.8787], ["O", 0.5181, 0.5092, 0.7436], ["O", 0.1899, 0.8436, 0.9653], ["O", 0.6875, 0.4906, 0.857], ["Be", 0.6855, 0.6565, 0.7487], ["O", 0.7852, 0.3149, 0.8712], ["O", 0.6975, 0.5102, 0.6904], ["Be", 0.8821, 0.2424, 0.876], ["O", 0.8861, 0.0, 0.9202], ["Be", 0.1451, 0.6544, 0.7829], ["O", 0.9751, 0.9832, 0.6451], ["O", 0.2958, 0.5205, 0.9179], ["O", 0.4066, 0.6935, 0.7381], ["O", 0.8373, 0.6658, 0.9623], ["O", 0.8721, 0.0565, 0.6955], ["Ca", 0.3236, 0.3434, 0.6769], ["Be", 0.0398, 0.3576, 0.95], ["Be", 0.4988, 0.2401, 0.6605], ["O", 0.5172, 0.5095, 0.6426], ["O", 0.6452, 0.3442, 0.6436], ["Be", 0.4314, 0.0468, 0.9003], ["Ca", 0.6514, 0.9065, 0.7209], ["O", 0.1856, 0.6379, 0.6993], ["O", 0.2415, 0.7467, 0.8713], ["O", 0.5607, 0.1866, 0.9142], ["O", 0.6943, 0.1137, 0.7479], ["Be", 0.3281, 0.6197, 0.768], ["Be", 0.1124, 0.7645, 0.8643], ["Be", 0.6466, 0.6158, 0.6992], ["O", 0.3347, 0.658, 0.9649], ["Be", 0.8471, 0.2012, 0.761], ["O", 0.601, 0.531, 0.8025], ["O", 0.1359, 0.8434, 0.645], ["O", 0.0223, 0.8544, 0.6947], ["Be", 0.4522, 0.4562, 0.7783], ["O", 0.1788, 0.3591, 0.9647], ["O", 0.435, 0.412, 0.8506], ["O", 0.1094, 0.7562, 0.7653]]}, "definitions": "The barrier for holes is the channel's valence edge less the insulator's, and that for electrons is the insulator's conduction edge less the channel's. By our own rule, the glass's valence edge passes over one filled level for every 20 anions, which in oxides usually puts it 0.2 to 0.7 eV under the highest, and with nitrogen can put it further. Its conduction edge passes over up to as many empty levels that are spread over fewer than ten atoms.", "run_times": ["r²SCAN and HSE06 on the channel's crystal (8 atoms): 8 s on 16 vCPUs (Intel Xeon).", "melt, quench and vibrations of the glass with PET-MAD, 6 runs (140 atoms): 3,259 to 3,613 s each on 4 vCPUs (AMD EPYC).", "r²SCAN relaxation of the glass in the DFT code, 6 runs (140 atoms): 120 to 426 s each on 16 vCPUs (AMD EPYC, Intel Xeon).", "levels of the glass in the DFT code, once with HSE06 and twice with dielectric-dependent PBE0, 6 runs (140 atoms): 151 to 317 s each on 16 vCPUs (AMD EPYC, Intel Xeon).", "melt and quench of the insulator on the channel with PET-MAD, 10 runs (310 atoms): 1,096 to 2,112 s each on 16 vCPUs (AMD EPYC, Intel Xeon).", "r²SCAN relaxation of the stack in the DFT code, 10 runs (406 atoms): 136 to 424 s each on 16 vCPUs (AMD EPYC, Intel Xeon)."]}